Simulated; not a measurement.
{"material": "amorphous Ti₃₈Zr₃₀Nb₁₉Si₁₃ oxide", "nominal_atomic_percent": {"Nb": 6.14, "O": 67.69, "Si": 4.2, "Ti": 12.28, "Zr": 9.69}, "how_its_cells_were_made": "The learned potential PET-MAD-S 1.6 cooled 6 melts of about 99 atoms (starting temperature 3400 to 3900 K) at 76 to 86 K/ps, with its pressure corrected to DFT's, to 45% of their starting temperature, and then to 300 K in a few ps. VASP, in r²SCAN+rVV10 without spin, then relaxed each glass's atoms and volume at 0 K. Springs kept the hot anions from pairing. So fast a quench leaves more disorder than a real glass has, and the composition may really crystallise or unmix.", "cell": "Number 4 of 6. One cell's values scatter about the glass's.", "atoms_in_the_cell": {"Nb": 6, "O": 67, "Si": 5, "Ti": 12, "Zr": 9}, "structure": {"method": "A learned potential's quench, last relaxed in r²SCAN+rVV10 by our DFT code.", "cubic_cell_side_angstrom": 10.718, "positions_angstrom": {"Nb": [[3.04, 8.52, 9.02], [7.42, 8.95, 3.09], [1.67, 4.06, 7.61], [6.73, 1.01, 5.46], [3.18, 6.84, 5.32], [10.16, 3.5, 9.92]], "O": [[1.89, 1.3, 9.23], [9.18, 3.32, 5.82], [4.06, 8.13, 4.31], [8.92, 4.72, 0.03], [9.79, 1.49, 10.04], [0.47, 3.14, 0.73], [10.55, 7.74, 7.43], [1.63, 2.88, 6.1], [2.91, 8.06, 7.18], [5.72, 9.69, 2.83], [5.79, 7.37, 8.22], [7.91, 0.5, 6.93], [0.35, 5.23, 6.96], [1.42, 7.48, 5.16], [5.18, 4.66, 9.91], [9.5, 9.92, 8.55], [10.36, 9.41, 4.96], [0.82, 4.79, 9.47], [4.45, 4.1, 3.74], [6.65, 3.05, 0.1], [2.88, 5.29, 6.64], [4.95, 6.4, 6.1], [2.75, 7.6, 1.18], [0.04, 9.84, 0.0], [7.16, 7.91, 1.4], [6.43, 4.89, 7.86], [7.6, 0.51, 0.86], [0.86, 5.84, 1.68], [9.14, 9.56, 2.25], [3.44, 4.57, 1.26], [8.03, 10.47, 4.25], [3.18, 3.91, 8.68], [7.09, 9.59, 9.1], [7.19, 7.67, 4.36], [1.29, 9.61, 8.44], [2.43, 10.33, 5.47], [1.37, 7.62, 9.82], [2.63, 2.31, 2.97], [3.89, 10.24, 8.58], [9.86, 6.39, 5.0], [4.96, 6.37, 2.39], [9.29, 6.44, 2.61], [0.65, 0.23, 2.27], [7.9, 8.59, 6.82], [4.83, 8.5, 10.51], [2.69, 10.01, 10.67], [4.7, 1.49, 4.41], [4.2, 1.65, 10.27], [9.45, 7.45, 10.48], [5.13, 2.42, 1.98], [7.29, 5.03, 5.33], [10.61, 1.45, 4.4], [7.1, 6.29, 10.27], [10.67, 4.1, 3.57], [3.15, 9.83, 2.5], [7.79, 4.25, 2.35], [2.65, 5.86, 3.66], [0.1, 2.72, 8.13], [8.39, 3.54, 8.63], [0.72, 8.27, 2.65], [8.59, 6.0, 7.26], [7.21, 2.1, 3.96], [6.44, 2.56, 6.52], [3.48, 6.62, 9.38], [0.16, 0.53, 6.89], [9.37, 1.72, 2.11], [5.62, 10.24, 5.65]], "Si": [[10.03, 6.41, 6.64], [4.18, 2.55, 3.32], [8.04, 9.85, 7.79], [3.22, 0.51, 9.69], [3.89, 5.24, 2.73]], "Ti": [[1.58, 9.53, 1.54], [0.47, 6.66, 3.3], [7.14, 4.51, 9.68], [10.68, 2.19, 6.09], [8.49, 6.5, 0.92], [10.51, 8.48, 9.39], [0.25, 0.64, 8.76], [9.91, 10.53, 3.74], [7.68, 3.87, 6.82], [9.33, 0.3, 0.87], [4.77, 3.22, 0.23], [6.41, 8.05, 9.76]], "Zr": [[1.08, 9.24, 6.38], [4.0, 10.23, 4.39], [2.04, 5.89, 0.17], [0.64, 2.5, 2.65], [6.94, 6.92, 6.33], [7.34, 2.32, 2.0], [4.47, 5.49, 8.04], [4.5, 8.23, 1.81], [8.79, 4.77, 3.98]]}}, "density": {"method": "The volume that VASP's r²SCAN+rVV10 gave after the learned potential's quench.", "known_error": "It was 4% from the measured density (root mean square) in 45 oxide glasses and dense films.", "g_per_cm3": 4.27}, "thermal_conductivity": {"method": "Calculated by the harmonic theory of Allen and Feldman, in r²SCAN+rVV10 without spin, by our plane-wave PAW DFT code. That relaxed the cell's atoms again at its volume, to 0.003 eV/Å, and found its force constants by perturbation theory, at 500 eV and Γ. They were interpolated to 4×4×4 wavevectors, with the long-ranged forces of the Born charges. A mode's diffusivity sums its couplings to the others by the heat flux, and we gave that sum's delta function a Gaussian's standard deviation of 1.2 meV, which is four spacings of the lower half of the modes. The modes have Bose–Einstein statistics, and the structure is frozen at every temperature. Anharmonicity, the long free paths of sound waves, any electrons' heat and a film's interfaces are left out.", "known_error": "It usually reads low, and it failed its check on films. For about 55 bulk oxide glasses at room temperature, it gave a median 0.8 of the measured value, and 0.65 to 1.1 for eight in ten. About a quarter of those were measured as diffusivities, which we multiplied by our own heat capacities. For 19 oxide and nitride films the median was 0.8 too, but that range was 0.5 to 1.6, and it predicted the changes between one laboratory's films no better than assuming none. In–Zn and In–Ga–Zn oxides read 0.45 to 0.75, and no oxide of Hf or Zr could be checked. Other temperatures are nearly unchecked, and the cold values can be much lower still, as Si₃N₄'s was at 100 K.", "cautions": ["Some of these results are doubtful; see the notes after them."], "at_300_k_w_per_m_k": 0.96, "along_x_y_and_z_at_300_k_w_per_m_k": [0.96, 0.935, 0.985], "by_temperature_w_per_m_k": {"100 K": 0.461, "150 K": 0.65, "200 K": 0.787, "250 K": 0.887, "300 K": 0.96, "400 K": 1.05, "500 K": 1.11, "600 K": 1.14}, "notes_on_the_results": {"cautions": ["In this cell, some interpolated modes away from Γ are imaginary, and are left out."]}}, "dielectric_response": {"method": "Perturbation theory in r²SCAN+rVV10 by our DFT code, on a shifted 2×2×2 mesh, with the ions' part from the harmonic modes at Γ. One soft mode can dominate that part in a cell.", "known_error": "These weren't themselves checked against measurements. In 356 oxide cells both constants were a median 2% above those of a method in VASP, whose static constant erred by about 25% against measured oxides. That one was 1.6 to 1.8 times too high for five of nine films with much La or Zr, and only 0.4 to 0.6 of the four highest measured constants, those of Nb₂O₅, SrTa₂O₆, LaLuO₃ and a bismuth borate.", "electronic_dielectric_constant": 4.57, "static_dielectric_constant": 23.8, "mean_born_charges_e": {"Nb": 6.04, "O": -2.44, "Si": 3.9, "Ti": 4.92, "Zr": 5.38}}, "run_times": ["r²SCAN+rVV10 relaxation, perturbation theory with a field and Allen–Feldman sums in our DFT code (99 atoms): 477 s on 16 vCPUs (AMD EPYC)."]}